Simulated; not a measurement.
{"formula": "Ba2Cu3O4Cl2", "space_group": "I4/mmm", "property": "sound speeds, the Debye temperature, and rough estimates of the thermal conductivity", "method": {"name": "Christoffel's equation for sound, starting from the crystal as relaxed in r²SCAN+D3", "program": "dft", "run_in": "r²SCAN+D3", "by_quantity": ["Debye temperature, longitudinal speed of sound, transverse speed of sound: r²SCAN+D3, from the elastic constants"], "in_general": "The elastic constants, from strained cells in the ground state's own method, give the speeds and the Debye temperature. Cahill's model gives the conductivity of a glass, and Slack's formula a rough one for the crystal, with no scattering calculated and the anharmonicity guessed from Poisson's ratio. In our test on 51 measured crystals, with r²SCAN's elastic constants, Slack's was typically off by a factor of 2.6, either way. The ground state's own program gives the stresses. Our own scripts fit the elastic constants to them, and apply the published formulas.", "caveats": ["The ground state's runs didn't search the filling of the open d or f shell, so a state of lower energy, perhaps with a gap, may have been missed."]}, "structure": {"cell": {"a": 5.49, "c": 13.857}, "sites": [["Ba", "4e", 0, 0, 0.3608], ["Cu", "2a", 0, 0, 0], ["Cu", "4c", 0, 0.5, 0], ["O", "8h", 0.2474, 0.2474, 0], ["Cl", "4d", 0, 0.5, 0.25]], "relaxed_in": "r²SCAN+D3", "starting_structure": "a measured one from the Crystallography Open Database"}, "values": {"longitudinal_sound_speed_of_a_polycrystal_in_km/s": 4.44, "shear_sound_speed_of_a_polycrystal_in_km/s": 2.36, "Debye_mean_of_the_sound_speeds_in_km/s": 2.43, "highest_sound_speed_in_any_direction_in_km/s": 6.27, "lowest_sound_speed_in_any_direction_in_km/s": 1.81, "acoustic_impedance_of_a_polycrystal_in_MRayl": 21.2, "Debye_temperature_from_the_elastic_constants_in_K": 271, "least_lattice_thermal_conductivity_at_300_K_by_Cahill's_model_in_W/(m_K)": 0.67, "lattice_thermal_conductivity_at_300_K_by_Slack's_formula_in_W/(m_K)": null}, "notes_on_the_results": {"notes": ["Sound, from the elastic constants by the DFT code's r²SCAN+D3: in a polycrystal 4.44 km/s lengthwise and 2.36 in shear, from a bulk modulus of 58.5 GPa, a shear modulus of 26.6 GPa and a density of 4.77 g/cm³. Its acoustic impedance is 21.2 MRayl.", "The three waves' speeds in km/s are 6.27, 2.77 and 1.81 along a; 2.86, 1.81 and 1.81 along c. Over all directions they range from 1.81 to 6.27.", "Debye temperature: 271 K, from a mean speed of 2.43 km/s, which is over the single crystal's directions and weights the slowest waves most.", "Cahill's model gives 0.67 W/(m K) at 300 K for the conductivity that its lattice would have as a glass, which is roughly the least that it could have.", "In r²SCAN+D3 it is a metal, whose electrons carry and scatter heat, so Slack's estimate is left out."]}, "run_times": {"this_calculation": ["r²SCAN+D3 relaxation in a fixed cell for the elastic constants, 7 runs (11 atoms, 13×13×13 k-mesh, spin-polarised): from 6.2 min (3 steps) to 16 min (7 steps) on 16 vCPUs, summing to 76 min."]}}